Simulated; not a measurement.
{"formula": "Gd3Al5O12", "space_group": "Ia-3d", "property": "electronic permittivity and Born charges", "method": {"name": "HSE06 perturbation theory, with the ions held, on the structure from r²SCAN, in its magnetic order and averaged over that order's domains", "program": "dft", "known_error": "In our tests of HSE06 on 15 magnetic insulators, beside four in which it gave no value or didn't finish, the electronic permittivity was typically 6% from the measured one, and no crystal's mean error was much over 10%, except in two compounds of Eu, whose values were 20 and 51% too high."}, "notes": ["The indices and the reflectance, at normal incidence, hold well below the gap and above the vibrations, and the polarisability is by Clausius and Mossotti's relation.", "Tensors have x along a and y in the plane of a and b, and a Born tensor is that of the atom at its site's listed position, with a row for each direction of the field. An element's sites are numbered in the structure's order.", "The structure's stability wasn't tested in HSE06.", "The remaining notes are on the crystal's structure and ground state.", "The gap in r²SCAN is typically 20 to 30% too narrow, by our tests.", "r²SCAN can choose the wrong magnetic order, or give one to a crystal that really has none."], "caution": "The crystal's structure or ground state is in some doubt; see the notes after the results.", "structure": {"cell": {"a": 12.106}, "sites": [["Gd", "24c", 0.125, 0, 0.25], ["Al", "16a", 0, 0, 0], ["Al", "24d", 0.375, 0, 0.25], ["O", "96h", 0.0317, 0.049, 0.6483]], "relaxed_in": "r²SCAN", "starting_structure": "a calculated one from the Materials Project"}, "values": {"electronic_permittivity": 3.39, "refractive_index": 1.84, "principal_refractive_indices": [1.842, 1.842, 1.842], "birefringence": 0.0, "reflectance_below_the_gap": 0.088, "electronic_polarisability_Å3_per_formula_unit": 23.5, "electronic_permittivity_tensor": [[3.39, 0, 0], [0, 3.39, 0], [0, 0, 3.39]], "born_charges_e": [{"site": "Gd", "mean": 3.75, "tensor": [[3.91, 0, 0], [0, 3.67, -0.19], [0, -0.19, 3.67]]}, {"site": "Al1", "mean": 3.06, "tensor": [[3.06, 0.13, 0.25], [0.25, 3.06, 0.13], [0.13, 0.25, 3.06]]}, {"site": "Al2", "mean": 2.72, "tensor": [[3.11, 0, 0], [0, 2.52, 0.1], [0, -0.1, 2.52]]}, {"site": "O", "mean": -2.13, "tensor": [[-2.14, 0, 0.01], [0.02, -2.04, 0.2], [0.01, 0.11, -2.21]]}]}, "ground_state": {"method": "r²SCAN", "program": "dft", "energy_above_hull_meV_per_atom": 0, "magnetic_order": "antiferromagnetic", "kind_of_order_is_decided_in_this_method": false}, "notes_on_the_results": {"notes": ["The remaining notes are on the crystal's structure and ground state.", "The magnetic order is undecided, since the lowest states are too close to rank with confidence.", "The gap depends on the order: in r²SCAN and on the same k-points, another state, with a net moment of 7.0 μB per formula unit, has a gap that is 0.13 eV narrower."]}, "run_times": {"this_property": ["HSE06 single point (80 atoms, 2×2×2 k-mesh, spin-polarised): 16 min on 16 vCPUs (AMD EPYC).", "HSE06 DFPT permittivity and Born charges with their ground state (80 atoms, 2×2×2 k-mesh, spin-polarised): 4.1 h on 32 vCPUs (AMD EPYC).", "Together these used 135 vCPU-hours."]}}